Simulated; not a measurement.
{"formula": "ScMgSn4", "space_group": "I4/mcm", "property": "relaxed structure and formation energy", "method": {"name": "r²SCAN", "program": "dft", "known_error": "On alloys and other crystals with few anions or none in our tests, it missed measured formation enthalpies by 0.05 eV per atom and volumes by 1.5% on average. Its competing phases and elements may have used any of our builds. Put on one zero, their energies agreed within 0.13 meV per atom in nine of ten, but about one magnetic run in fifty ended in another state."}, "notes": ["A learned potential took the relaxation's first steps, and DFT finished it. No distortion of lower symmetry was looked for, except any that an order of spins or orbitals brings, so the crystal may be unstable against one.", "The values with spin–orbit coupling rest on a further run, with no atom moved. All the others leave it out.", "The hull is built from a list of measured and predicted phases of these elements, in the same method. Most of those were relaxed by a learned potential and then loosely by DFT, which in a few left the potential's cell as it was.", "In our tests the cohesive energies of 22 transition metals missed by 0.4 eV per atom on average, and a compound carries its elements' errors in proportion.", "The states at the Fermi level are averaged over about 0.1 eV.", "The formation energy is relative to hcp Sc (ferromagnetic in r²SCAN, unlike the real metal; the moments lower that metal by about 40 meV per Sc atom), hcp Mg and grey Sn.", "Our list of phases has no other structure of this formula, so none was compared.", "r²SCAN puts grey tin, the reference for Sn, about 0.1 eV per atom too far below white tin, the metal (against the real difference in Mehl et al., arXiv:2010.07168). So a metal's formation energy can be about 0.1 eV too high for each Sn atom, as our fit to measured intermetallics also finds, with a wide scatter. That changes its energy above the hull only where elemental Sn is a competing phase."], "values": {"formation_energy_eV_per_atom": -0.184, "energy_above_hull_meV_per_atom": 118, "cohesive_energy_eV_per_atom": 3.31, "band_gap_eV": 0.0, "states_at_fermi_level_per_eV_per_atom": 0.54, "unenhanced_sommerfeld_coefficient_mJ_per_K2_per_mol_of_atoms": 1.27, "density_g_per_cm3": 5.98, "volume_Å3_per_atom": 25.2, "magnetic_order": "none", "formation_energy_with_spin_orbit_eV_per_atom": -0.185, "band_gap_with_spin_orbit_eV": 0.0, "states_at_fermi_level_with_spin_orbit_per_eV_per_atom": 0.53, "dimensions_of_bonding": 3, "is_polar": false, "nearest_neighbours_Å": {"Mg–Sn": 2.98, "Sc–Sn": 3.1}, "neighbours": {"Sc": "8 Sn at 3.10 Å and 2 Mg at 3.26 Å", "Mg": "8 Sn at 2.98 Å and 2 Sc at 3.26 Å", "Sn": "2 Mg at 2.98 Å, 6 Sn (1 at 3.02, 1 at 3.03 and 4 at 3.63 Å) and 2 Sc at 3.10 Å"}, "lowest_mixture_of_other_formulas": [{"formula": "ScSn2", "space_group": "I4_1/amd", "share_of_atoms": 0.5, "formation_energy_eV_per_atom": -0.473, "structure_is_from": "the Materials Project"}, {"formula": "Mg2Sn", "space_group": "Fm-3m", "share_of_atoms": 0.25, "formation_energy_eV_per_atom": -0.26, "structure_is_from": "the Materials Project"}, {"formula": "Sn", "share_of_atoms": 0.25}], "energy_above_that_mixture_meV_per_atom": 118}, "structure": {"cell": {"a": 6.811, "c": 13.035}, "sites": [["Sc", "4a", 0, 0, 0.25], ["Mg", "4c", 0, 0, 0], ["Sn", "16l", 0.1569, 0.6569, 0.1164]], "relaxed_in": "r²SCAN", "before_relaxation": {"source": "a calculated one from the Alexandria database", "space_group": "I4/mcm", "cell": {"a": 6.791, "c": 13.199}, "sites": [["Sc", "4a", 0, 0, 0.25], ["Mg", "4c", 0, 0, 0], ["Sn", "16l", 0.1575, 0.6575, 0.119]]}}, "notes_on_the_results": {"notes": ["No lower state came from starting with parallel or opposed spins."]}, "run_times": {"relaxation_and_ground_state": ["The learned potential PET-MAD, first guess at the structure, which DFT may not use (12 atoms): 13 s on 4 vCPUs (AMD EPYC).", "r²SCAN single point, 7 runs (12 atoms): from 5 s (5×5×5 k-mesh, light settings) to 34 s (5×5×5 k-mesh, spin-polarised, light settings) on 4 vCPUs, summing to 1.9 min.", "r²SCAN single point, 4 runs (24 atoms, 64 k-points, spin-polarised, light settings): 10 to 19 s each on 16 vCPUs, summing to 59 s.", "r²SCAN relaxation, 2 runs (12 atoms): 11 s (147 k-points, 5 steps) and 12 s (288 k-points, 3 steps) on 16 vCPUs.", "r²SCAN single point with band energies (12 atoms, 147 k-points, bands at 90 k-points): 21 s on 16 vCPUs (Intel Xeon).", "r²SCAN single point with density of states (12 atoms, 75 k-points, 600-point k-mesh for the density of states): 14 s on 16 vCPUs (Intel Xeon).", "r²SCAN+SOC single point with density of states (12 atoms, 75 k-points, 600-point k-mesh for the density of states): 30 s on 16 vCPUs (AMD EPYC).", "Together these used 48 vCPU-minutes."]}}